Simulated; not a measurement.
{"formula": "La2IrPdSi4", "space_group": "Amm2", "property": "relaxed structure and formation energy", "method": {"name": "r²SCAN", "program": "dft", "known_error": "On alloys and other crystals with few anions or none in our tests, it missed measured formation enthalpies by 0.05 eV per atom and volumes by 1.5% on average. Its competing phases and elements may have used any of our builds. Put on one zero, their energies agreed within 0.13 meV per atom in nine of ten, but about one magnetic run in fifty ended in another state."}, "notes": ["A learned potential took the relaxation's first steps, and DFT finished it. No distortion of lower symmetry was looked for, except any that an order of spins or orbitals brings, so the crystal may be unstable against one.", "The values with spin–orbit coupling rest on a further run, with no atom moved. All the others leave it out.", "The hull is built from a list of measured and predicted phases of these elements, in the same method. Most of those were relaxed by a learned potential and then loosely by DFT, which in a few left the potential's cell as it was.", "In our tests the cohesive energies of 22 transition metals missed by 0.4 eV per atom on average, and a compound carries its elements' errors in proportion.", "The states at the Fermi level are averaged over about 0.1 eV.", "A label such as La1 counts that element's sites, in the structure's order.", "The formation energy is relative to double hcp La, fcc Ir, fcc Pd (ferromagnetic in r²SCAN, unlike the real metal; the moments lower that metal by about 10 meV per Pd atom) and diamond Si.", "Our list of phases has no other structure of this formula, so none was compared."], "structure": {"cell": {"a": 4.245, "b": 4.349, "c": 16.968}, "sites": [["La", "2a", 0, 0, 0], ["La", "2b", 0.5, 0, 0.2122], ["Ir", "2a", 0, 0, 0.7879], ["Pd", "2b", 0.5, 0, 0.4276], ["Si", "2a", 0, 0, 0.3542], ["Si", "2a", 0, 0, 0.6476], ["Si", "2b", 0.5, 0, 0.5714], ["Si", "2b", 0.5, 0, 0.8552]], "relaxed_in": "r²SCAN", "before_relaxation": {"source": "a calculated one from the Open Quantum Materials Database", "space_group": "Amm2", "cell": {"a": 4.263, "b": 4.331, "c": 16.97}, "sites": [["La", "2a", 0, 0, 0], ["La", "2b", 0.5, 0, 0.2108], ["Ir", "2a", 0, 0, 0.7864], ["Pd", "2b", 0.5, 0, 0.4275], ["Si", "2a", 0, 0, 0.3542], ["Si", "2a", 0, 0, 0.6456], ["Si", "2b", 0.5, 0, 0.5712], ["Si", "2b", 0.5, 0, 0.8541]]}}, "values": {"formation_energy_eV_per_atom": -0.96, "energy_above_hull_meV_per_atom": 17, "cohesive_energy_eV_per_atom": 5.68, "band_gap_eV": 0.0, "states_at_fermi_level_per_eV_per_atom": 0.43, "unenhanced_sommerfeld_coefficient_mJ_per_K2_per_mol_of_atoms": 1.0, "density_g_per_cm3": 7.3, "volume_Å3_per_atom": 19.58, "magnetic_order": "none", "formation_energy_with_spin_orbit_eV_per_atom": -0.957, "band_gap_with_spin_orbit_eV": 0.0, "states_at_fermi_level_with_spin_orbit_per_eV_per_atom": 0.43, "dimensions_of_bonding": 3, "is_polar": true, "nearest_neighbours_Å": {"Ir–Si": 2.38, "Pd–Si": 2.44, "La–Si": 3.21}, "neighbours": {"La1": "10 Si at 3.25 to 3.32 Å and 4 Pd at 3.28 Å", "La2": "10 Si (2 at 3.21, 6 at 3.23 and 2 at 3.26 Å) and 4 Ir at 3.30 Å", "Ir": "5 Si (1 at 2.38, 2 at 2.41 and 2 at 2.45 Å) and 4 La at 3.30 Å", "Pd": "5 Si (1 at 2.44, 2 at 2.46 and 2 at 2.50 Å) and 4 La at 3.28 Å", "Si1 and Si4": "2 Ir at 2.41 to 2.45 Å, 2 Pd at 2.46 to 2.50 Å, 4 Si at 3.04 Å and 4 La at 3.21 to 3.29 Å", "Si2": "1 Ir at 2.38 Å, 2 Si at 2.49 Å and 6 La (4 at 3.23 and 2 at 3.32 Å)", "Si3": "1 Pd at 2.44 Å, 2 Si at 2.49 Å and 6 La (2 at 3.23 and 4 at 3.27 Å)"}, "shortest_distances_of_other_pairs_Å": {"Ir–Pd": 3.85}, "lowest_mixture_of_other_formulas": [{"formula": "La2PdSi3", "space_group": "P6/mmm", "share_of_atoms": 0.375, "formation_energy_eV_per_atom": -0.984, "structure_is_by_analogy": true}, {"formula": "La2Ir3Si5", "space_group": "Ibam", "share_of_atoms": 0.312, "formation_energy_eV_per_atom": -1.018, "structure_is_by_analogy": true}, {"formula": "LaIrSi3", "space_group": "I4mm", "share_of_atoms": 0.156, "formation_energy_eV_per_atom": -0.893, "structure_is_from": "the Materials Project"}, {"formula": "LaPd2Si2", "space_group": "I4/mmm", "share_of_atoms": 0.156, "formation_energy_eV_per_atom": -0.958, "structure_is_from": "the Materials Project"}], "energy_above_that_mixture_meV_per_atom": 17}, "notes_on_the_results": {"notes": ["No lower state came from starting with parallel or opposed spins."]}, "run_times": {"relaxation_and_ground_state": ["The learned potential PET-MAD, first guess at the structure, which DFT may not use (8 atoms): 13 s on 4 vCPUs (AMD EPYC).", "r²SCAN single point, 8 runs (8 atoms): from 11 s (224 k-points, light settings) to 22 s (224 k-points, spin-polarised, light settings) on 4 vCPUs (AMD EPYC), summing to 2.4 min.", "r²SCAN single point, 4 runs (16 atoms, 144 k-points, spin-polarised, light settings): 21 to 41 s each on 16 vCPUs (AMD EPYC), summing to 1.9 min.", "r²SCAN relaxation, 2 runs (8 atoms, 4 steps): 9 s (280 k-points) and 17 s (540 k-points) on 16 vCPUs (AMD EPYC).", "r²SCAN single point with band energies (8 atoms, 270 k-points, bands at 236 k-points): 10 s on 16 vCPUs (AMD EPYC).", "r²SCAN single point with density of states (8 atoms, 189 k-points, 1,512-point k-mesh for the density of states): 10 s on 16 vCPUs (AMD EPYC).", "r²SCAN+SOC single point with density of states (8 atoms, 189 k-points, 1,512-point k-mesh for the density of states): 26 s on 16 vCPUs (AMD EPYC).", "Together these used 59 vCPU-minutes."]}}